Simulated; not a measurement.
{"formula": "Y2MgSe", "space_group": "R-3m", "property": "electric field gradients and quadrupole couplings", "method": {"name": "r²SCAN+rVV10", "program": "dft", "known_error": "In our tests on 74 crystals, 83 quadrupole couplings of various elements lay typically 10% from the measured ones, and within 25% four times in five, though small ones can be far off."}, "notes": ["The gradients are for atoms at rest. Vzz is the tensor's principal value of largest size. A coupling is the size of eQVzz/h, for the isotope's tabulated quadrupole moment Q (Stone, IAEA, INDC(NDS)-0833, 2021)."], "caution": "Some of these results are doubtful; see the notes after them.", "structure": {"cell": {"a": 3.863, "c": 25.051}, "sites": [["Y", "6c", 0, 0, 0.2368], ["Mg", "3a", 0, 0, 0], ["Se", "3b", 0, 0, 0.5]], "relaxed_in": "r²SCAN+rVV10", "starting_structure": "a calculated one from the Alexandria database"}, "values": {"sites": {"Y": {"Vzz_1e21_V_per_m2": 3.02, "asymmetry": 0.0}, "Mg": {"Vzz_1e21_V_per_m2": -1.85, "asymmetry": 0.0, "Vzz_axis": "along c", "isotope": "25Mg", "quadrupole_coupling_size_MHz": 8.88, "highest_NQR_line_MHz": 2.67}, "Se": {"Vzz_1e21_V_per_m2": 1.87, "asymmetry": 0.0}}}, "ground_state": {"method": "r²SCAN+rVV10", "program": "dft", "energy_above_hull_meV_per_atom": 87, "magnetic_order": "none"}, "notes_on_the_results": {"notes": ["At Y and Se, a coarser mesh of k-points may change the gradient by up to a quarter, or by 0.04 × 10²¹ V/m² where it is small."]}, "run_times": {"this_property": ["r²SCAN+rVV10 single point with electric field gradients, 2 runs (4 atoms): 10 s (4,624 k-points) and 20 s (10,800 k-points) on 16 vCPUs."]}}